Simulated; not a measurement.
{"formula": "NaInO2", "space_group": "R-3m", "property": "cell", "units": {"volume": "Å³ per atom", "a": "Å", "c": "Å"}, "notes": ["A calculated cell leaves out zero-point and thermal expansion, unless its method names them.", "The starting structure is a calculated one from the Materials Project, with 4 atoms in the primitive cell.", "A method without structure_from relaxed the crystal itself. Its time sums all of its runs on this crystal, with any search of magnetic orders. A method with structure_from starts from that ground state, whose runs its time leaves out, and so does one with relaxed_again_from, which then relaxes the crystal by its own method. Runs on elements and free atoms, which many crystals share, are mostly left out too. Machines differ, so like runs' times can differ severalfold. K-points are counted before symmetry."], "calculated": {"the local density approximation": [{"method": "LDA", "program": "our DFT code", "values": {"volume": 11.9, "a": 3.207, "c": 16.032}, "vCPU_hours": 0.02, "longest_run": "Our DFT code, LDA single point (4 atoms, 196 k-points, spin-polarised): 4 s on 4 vCPUs (AMD EPYC)"}], "GGAs": [{"method": "AM05", "program": "VASP 6.6.1", "values": {"volume": 12.54, "a": 3.246, "c": 16.491}}, {"method": "BLYP", "program": "our DFT code", "values": {"volume": 13.3, "a": 3.32, "c": 16.722}, "vCPU_hours": 0.023, "longest_run": "Our DFT code, BLYP single point (4 atoms, 196 k-points, spin-polarised): 5 s on 4 vCPUs (AMD EPYC)"}, {"method": "PBE", "program": "VASP 6.6.1", "values": {"volume": 12.92, "a": 3.282, "c": 16.615}}, {"method": "PBE", "program": "our DFT code", "values": {"volume": 12.92, "a": 3.283, "c": 16.608}, "vCPU_hours": 0.021, "longest_run": "Our DFT code, PBE relaxation (4 atoms, 196 k-points, 7 steps): 5 s on 4 vCPUs (AMD EPYC)"}, {"method": "PBEsol", "program": "our DFT code", "values": {"volume": 12.42, "a": 3.242, "c": 16.377}, "vCPU_hours": 0.021, "longest_run": "Our DFT code, PBEsol relaxation (4 atoms, 196 k-points, 6 steps): 5 s on 4 vCPUs (AMD EPYC)"}, {"method": "PBEsol", "program": "VASP 6.6.1", "values": {"volume": 12.43, "a": 3.242, "c": 16.394}}, {"method": "revPBE", "program": "our DFT code", "values": {"volume": 13.3, "a": 3.308, "c": 16.852}, "vCPU_hours": 0.022, "longest_run": "Our DFT code, revPBE single point (4 atoms, 196 k-points, spin-polarised): 5 s on 4 vCPUs (AMD EPYC)"}, {"method": "RPBE", "program": "our DFT code", "values": {"volume": 13.41, "a": 3.315, "c": 16.901}, "vCPU_hours": 0.023, "longest_run": "Our DFT code, RPBE single point (4 atoms, 196 k-points, spin-polarised): 6 s on 4 vCPUs (AMD EPYC)"}], "GGAs with dispersion forces": [{"method": "BEEF-vdW", "program": "VASP 6.6.1", "values": {"volume": 13.02, "a": 3.295, "c": 16.611}}, {"method": "optB86b-vdW", "program": "VASP 6.6.1", "values": {"volume": 12.54, "a": 3.257, "c": 16.383}}, {"method": "optB88-vdW", "program": "VASP 6.6.1", "values": {"volume": 12.63, "a": 3.268, "c": 16.381}}, {"method": "PBE+D3", "program": "our DFT code", "values": {"volume": 12.5, "a": 3.256, "c": 16.343}, "vCPU_hours": 0.022, "longest_run": "Our DFT code, PBE+D3 relaxation (4 atoms, 196 k-points, 6 steps): 5 s on 4 vCPUs (AMD EPYC)"}, {"method": "rev-vdW-DF2", "program": "VASP 6.6.1", "values": {"volume": 12.59, "a": 3.261, "c": 16.404}}, {"method": "revPBE+D3", "program": "our DFT code", "values": {"volume": 12.5, "a": 3.255, "c": 16.353}, "vCPU_hours": 0.022, "longest_run": "Our DFT code, revPBE+D3 relaxation (4 atoms, 196 k-points, 6 steps): 5 s on 4 vCPUs (AMD EPYC)"}, {"method": "rVV10", "program": "VASP 6.6.1", "values": {"volume": 12.87, "a": 3.294, "c": 16.438}}, {"method": "vdW-DF-cx", "program": "VASP 6.6.1", "values": {"volume": 12.54, "a": 3.25, "c": 16.452}}, {"method": "vdW-DF2", "program": "VASP 6.6.1", "values": {"volume": 13.38, "a": 3.339, "c": 16.621}}, {"method": "vdW-DF3-opt2", "program": "VASP 6.6.1", "values": {"volume": 12.5, "a": 3.255, "c": 16.35}}], "meta-GGAs": [{"method": "LAK", "program": "VASP 6.6.1", "values": {"volume": 12.54, "a": 3.268, "c": 16.264}}, {"method": "MS2", "program": "VASP 6.6.1", "values": {"volume": 12.33, "a": 3.236, "c": 16.32}}, {"method": "revTPSS", "program": "VASP 6.6.1", "values": {"volume": 12.57, "a": 3.251, "c": 16.484}}, {"method": "r²SCAN", "program": "our DFT code", "values": {"volume": 12.37, "a": 3.241, "c": 16.317}, "vCPU_hours": 0.031, "longest_run": "Our DFT code, r²SCAN single point (4 atoms, 196 k-points, spin-polarised): 12 s on 4 vCPUs (AMD EPYC 7R43)"}, {"method": "r²SCAN", "program": "VASP 6.6.1", "values": {"volume": 12.33, "a": 3.24, "c": 16.279}}, {"method": "r²SCAN", "program": "ABINIT 10.8.3", "values": {"volume": 12.42, "a": 3.244, "c": 16.353}}, {"method": "r²SCAN+D3", "program": "our DFT code", "values": {"volume": 12.19, "a": 3.229, "c": 16.192}, "vCPU_hours": 0.027, "longest_run": "Our DFT code, r²SCAN+D3 single point (4 atoms, 196 k-points, spin-polarised): 6 s on 4 vCPUs (AMD EPYC)"}, {"method": "r²SCAN+D4", "program": "our DFT code", "values": {"volume": 12.26, "a": 3.234, "c": 16.242}, "vCPU_hours": 0.021, "longest_run": "Our DFT code, r²SCAN+D4 single point (4 atoms, 196 k-points, spin-polarised): 4 s on 4 vCPUs (AMD EPYC)"}, {"method": "r²SCAN+rVV10", "program": "our DFT code", "values": {"volume": 12.22, "a": 3.231, "c": 16.211}, "vCPU_hours": 0.023, "longest_run": "Our DFT code, r²SCAN+rVV10 relaxation (4 atoms, 196 k-points, 5 steps): 5 s on 4 vCPUs (AMD EPYC)"}, {"method": "SCAN", "program": "VASP 6.6.1", "values": {"volume": 12.23, "a": 3.233, "c": 16.208}}], "hybrid functionals": [{"method": "B3LYP", "program": "our DFT code", "values": {"volume": 12.73, "a": 3.271, "c": 16.491}, "vCPU_hours": 0.098, "longest_run": "Our DFT code, r²SCAN single point (4 atoms, 196 k-points, spin-polarised): 12 s on 4 vCPUs (AMD EPYC 7R43)"}, {"method": "HSE06", "program": "our DFT code", "values": {"volume": 12.4, "a": 3.238, "c": 16.391}, "vCPU_hours": 0.11, "longest_run": "Our DFT code, r²SCAN single point (4 atoms, 196 k-points, spin-polarised): 12 s on 4 vCPUs (AMD EPYC 7R43)"}, {"method": "HSE06", "program": "VASP 6.6.1", "values": {"volume": 12.42, "a": 3.238, "c": 16.405}}, {"method": "HSE06+D3", "program": "our DFT code", "values": {"volume": 11.9, "a": 3.206, "c": 16.05}, "vCPU_hours": 0.08, "longest_run": "Our DFT code, HSE06+D3 relaxation (4 atoms, 108 k-points, 6 steps): 6 s on 16 vCPUs (AMD EPYC)"}, {"method": "HSEsol", "program": "our DFT code", "values": {"volume": 12.09, "a": 3.213, "c": 16.229}, "vCPU_hours": 0.28, "longest_run": "Our DFT code, HSEsol relaxation (4 atoms, 108 k-points, 4 steps): 48 s on 16 vCPUs (Intel Xeon)"}, {"method": "PBE0", "program": "our DFT code", "values": {"volume": 12.39, "a": 3.237, "c": 16.384}, "vCPU_hours": 0.18, "longest_run": "Our DFT code, PBE0 relaxation (4 atoms, 108 k-points, 6 steps): 27 s on 16 vCPUs (Intel Xeon)"}, {"method": "r²SCAN0", "program": "our DFT code", "values": {"volume": 12.1, "a": 3.216, "c": 16.205}, "vCPU_hours": 0.12, "longest_run": "Our DFT code, r²SCAN single point (4 atoms, 196 k-points, spin-polarised): 12 s on 4 vCPUs (AMD EPYC 7R43)"}, {"method": "r²SCANh", "program": "our DFT code", "values": {"volume": 12.25, "a": 3.23, "c": 16.269}, "vCPU_hours": 0.094, "longest_run": "Our DFT code, r²SCAN single point (4 atoms, 196 k-points, spin-polarised): 12 s on 4 vCPUs (AMD EPYC 7R43)"}]}, "without_a_value": [{"methods": ["r²SCAN-L in VASP"], "why": "Our set-up doesn't run it."}, {"methods": ["OFR2 in VASP"], "why": "Our set-up doesn't run it."}]}